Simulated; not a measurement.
{"formula": "GdB6", "space_group": "Pm-3m", "property": "relaxed structure and ground state", "method": {"name": "PBE0", "program": "dft", "in_general": "The crystal is relaxed with density functional theory in a plane-wave PAW code, using PBE0, a hybrid functional with a quarter of exact exchange, with spin. DFT starts from a learned potential's guess (PET-MAD or PET-OMat) where that lies near the starting structure, and from the starting structure too where the guess goes far. A few collinear magnetic orders are tried wherever a moment survives, and the relaxation keeps the starting symmetry unless such an order lowers it. All this is at 0 K, for perfectly ordered crystals, without zero-point energy, spin–orbit coupling, a Hubbard U or long-range dispersion forces. Here r²SCAN relaxes each crystal first and searches its magnetic orders. PBE0 then relaxes it again on a coarser k-mesh, and its energy is corrected to the usual mesh by the change that r²SCAN shows between the two. In HSE06, where we tested it, that leaves an error of about 2 meV per atom in an insulator, and up to 20 in a metal. Where both functionals give a crystal no moments and a gap of over 0.15 eV, and r²SCAN shows that the coarser mesh displaces its structure, that is corrected in the same way."}, "notes": ["PBE0 began from r²SCAN's result, and ran on a coarser k-mesh. Its energy is corrected to the usual mesh by the change that r²SCAN shows between the two, which in a metal leaves it uncertain by 5 to 20 meV per atom."], "values": {"volume_Å3_per_atom": 9.79, "density_g_per_cm3": 5.38, "formation_energy_eV_per_atom": -0.448, "band_gap_eV": 0.0, "magnetic_order": "antiferromagnetic", "net_spin_moment_μB_per_formula_unit": 0.0, "largest_atomic_spin_moment_μB": 7.07}, "structure": {"cell": {"a": 4.092}, "sites": [["Gd", "1a", 0, 0, 0], ["B", "6f", 0.1996, 0.5, 0.5]], "relaxed_in": "PBE0", "starting_structure": "a measured one from the Crystallography Open Database", "before_relaxation": {"space_group": "Pm-3m", "cell": {"a": 4.112}, "sites": [["Gd", "1a", 0, 0, 0], ["B", "6f", 0.207, 0.5, 0.5]]}}, "measured": ["Measured at an unlisted temperature: a = 4.112 Å (Comptes Rendus Hebdomadaires des Seances de l'Academie des Sciences 234, 2621, 1952; COD 1009053). The relaxed volume is 1.4% smaller. In the measured cell, the relaxed fractional coordinates put every atom within 0.03 Å of its measured place."], "notes_on_the_results": {"notes": ["Relaxed GdB₆: space group Pm-3m, 7 atoms in the primitive cell, 9.79 Å³ per atom, 5.38 g/cm³", "Neighbours: Gd has 24 B at 3.01 Å. B has 5 B (1 at 1.63 and 4 at 1.74 Å) and 4 Gd at 3.01 Å.", "Formation energy: −0.448 eV per atom, from ferromagnetic hcp Gd (space group P6_3/mmc) and α-rhombohedral B (space group R-3m).", "Magnetism: antiferromagnetic, with no net moment. Spins are opposed in 2/3 of the Gd–Gd pairs at 4.09 Å and in 2/3 at 5.79 Å. The spins form alternating (110) layers, 2.9 Å apart. The moments within atomic spheres, whose radii are about 0.4 of each atom's shortest bond and so grow with it, are Gd ±7.07 μB. r²SCAN searched the magnetic orders from four collinear starts, and its best with opposed spins was then relaxed in PBE0, as were parallel spins. In PBE0 it lies 13.4 meV per Gd below them, give or take 140 on these k-meshes, which is too little to rank them. In r²SCAN itself, the best order with opposed spins lies 14.6 meV per Gd below parallel spins.", "r²SCAN had relaxed the crystal to 9.85 Å³ per atom.", "Band gap (PBE0): none, so it is a metal."]}, "run_times": {"this_calculation": ["r²SCAN single point, 10 runs (spin-polarised): from 5 s (7 atoms, 432 k-points, light settings) to 10 s (7 atoms, 1,372 k-points) on 4 vCPUs (Intel Xeon), summing to 69 s.", "r²SCAN single point, 2 runs (14 atoms, spin-polarised): 7 s (648 k-points) and 9 s (686 k-points) on 16 vCPUs.", "r²SCAN relaxation (7 atoms, 9×9×9 k-mesh, spin-polarised, 5 steps): 8 s on 4 vCPUs (Intel Xeon).", "PBE0 single point, 4 runs (spin-polarised): from 30 s (7 atoms, 256 k-points) to 2.1 min (14 atoms, 128 k-points) on 16 vCPUs, summing to 4.6 min.", "PBEsol+U single point, 4 runs (spin-polarised): from 4 s to 7 s (both of those: 7 atoms, 32 k-points) on 4 vCPUs (Intel Xeon), summing to 23 s.", "PBEsol+U search for the lowest filling of the orbitals, 2 runs (spin-polarised, light settings): 2 s (7 atoms, 32 k-points) and 3 s (14 atoms, 16 k-points) on 4 vCPUs (Intel Xeon).", "PBE0 relaxation, 2 runs (spin-polarised): 99 s (7 atoms, 256 k-points, 4 steps) and 6.2 min (14 atoms, 128 k-points, 5 steps) on 16 vCPUs (AMD EPYC).", "Together these used 3.5 vCPU-hours."]}}